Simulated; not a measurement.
{"formula": "CrSi2", "space_group": "P6_222", "property": "point defect", "of": {"defect": "C on Si's site"}, "method": {"name": "r²SCAN supercell at one k-point, searched from several starting structures in PBEsol, corrected for its size, and set against HSE06's band edges", "program": "VASP 6.6.1, with our DFT code for the band edges and the permittivity, and pydefect 0.10.1 for the correction", "known_error": "This sort of defect wasn't checked systematically, but donors' levels deeper than 0.1 eV were 0.4 eV from measured ones on average, and anion vacancies' 0.6 eV; formation energies were 0.5 eV off for Schottky and Frenkel pairs, nearly all in halides, and a like calculation of neutral oxygen vacancies was 0.8 eV off."}, "notes": ["Charges from +2 to −4 were calculated, in a supercell of 72 atoms whose images lie 9.9 Å apart. There, at one mean-value k-point, away from Γ, VASP relaxed 24 defect structures with PBEsol, and then, with r²SCAN, the best at each charge that the defect held. A relaxation stops, often at its first step in the second functional, once it is predicted to gain under 4 meV more in the first or 8 meV in the second, and that gain is counted. One that runs out of steps may have up to 50 meV left. The size correction (after Kumagai and Oba) uses a static permittivity of 49 to 56 by axis.", "An electron that might trap itself beside it wasn't sought. Only the nearest neighbours are listed, so longer bonds may be left out.", "The remaining notes are on the crystal's structure and ground state.", "A real form can lie above another if it is made at high pressure or temperature. DFT can also misrank two forms, as r²SCAN puts rutile above anatase, and hcp Co above bcc.", "r²SCAN puts the magnetic metals Cr, Fe and Co too low in energy beside many of their compounds, so one that has been made can seem unstable, most of all where that element is among its competing phases.", "In an intermetallic compound, boride, carbide or silicide of a transition metal, the gap in r²SCAN can be too wide as well as too narrow."], "caution": "Some of these results are doubtful; see the notes after them.", "values": {"stable_charges": null, "transition_levels": null, "formation_energy_with_fermi_level_at_valence_band_top_eV": null, "formation_energy_with_fermi_level_in_mid_gap_eV": null}, "structure": {"cell": {"a": 4.365, "c": 6.314}, "sites": [["Cr", "3c", 0.5, 0, 0], ["Si", "6i", 0.1662, 0.3324, 0]], "relaxed_in": "r²SCAN", "starting_structure": "a measured one from the Crystallography Open Database"}, "ground_state": {"method": "r²SCAN", "program": "our DFT code", "energy_above_hull_meV_per_atom": 21, "magnetic_order": "none"}, "notes_on_the_results": {"notes": ["The band edges are HSE06's, by our DFT code, 1.4 eV apart. Aligned by the mean electrostatic potential, HSE06's valence-band top lies 0.40 eV below r²SCAN's, and its conduction-band bottom 0.41 eV above r²SCAN's, whose gap is 0.58 eV with the supercell's settings. Unless it is said below, a deep level stays put while those edges move, so its depth changes by that edge's shift.", "The defect's levels aren't settled, since not every starting structure settled in the search for a distortion that traps a hole there.", "What follows is what came out all the same, and none of it is settled. As the Fermi level rises through the gap, the defect's charge goes from 0 to −2, then −4. (0/−2) isn't settled: at a charge of −1, its hole might trap itself in so polar a crystal, and no distortion that would trap it was calculated. Whatever that state's energy, the charges 0 and −2 cross 0.64 eV above the valence-band top and 0.74 eV below the conduction-band bottom. The charge of 0 may not be stable at all, since the state at a charge of −1 may lie lower. (−2/−4) lies 1.02 eV above the valence-band top and 0.35 eV below the conduction-band bottom. It takes more than one electron at once (negative U), and there the charge −3 lies 0.13 eV higher.", "At a charge of 0, it has 5 Si at 2.33 to 2.49 Å and 5 Cr at 2.36 to 2.52 Å, where Si had 5 Cr at 2.45 to 2.52 Å and 5 Si at 2.45 to 2.52 Å. At a charge of −2, it has 2 Cr at 1.77 Å and 4 Si at 2.00 to 2.57 Å, where Si had 5 Cr at 2.45 to 2.52 Å and 5 Si at 2.45 to 2.52 Å, and lies 1.6 Å off the site. At a charge of −4, it has 2 Cr at 1.91 to 1.94 Å and 4 Si at 1.95 to 2.18 Å, where Si had 5 Cr at 2.45 to 2.52 Å and 5 Si at 2.45 to 2.52 Å, and lies 1.3 Å off the site.", "Formation energy, not settled: 3.66 eV with the Fermi level in mid-gap (3.75 eV at the valence-band top and 1.57 eV at the conduction-band bottom), under the conditions of growth that favour the defect most, with chemical potentials, counted from the elements at 0 K, of −0.32 eV for C and −0.28 eV for Si, in equilibrium with solid SiC from the Materials Project and solid Cr₅Si₃ (structure by analogy).", "At a charge of −4 the defect can capture a hole from the valence-band top, which frees 0.89 eV. Its luminescence isn't settled, since its levels aren't, so these numbers are only for information. The atoms then move, by 1.0 amu^½ Å in mass-weighted distance, and give 0.15 eV to phonons, so the emission peaks at 0.74 eV. By the forces that set off that motion, the phonons' mean energy is 48 meV, and so the Huang–Rhys factor is 3.2. That makes the band 0.20 eV wide at half its height in the cold, and 0.23 eV at 300 K. The two states' parabolas cross 0.91 eV up, which is the classical barrier to capture without light. Any error in HSE06's gap passes into these energies. This capture is at the level (−3/−4), 0.89 eV above the valence-band top and 0.48 eV below the conduction-band bottom. That isn't among the levels above, since the state at a charge of −3 misses being stable by 0.13 eV where it comes nearest. In that state, with one unpaired electron and 43% of the atoms' spin on two Cr, it has 2 Cr at 1.85 to 1.89 Å and 4 Si at 1.98 to 2.17 Å, where Si had 5 Cr at 2.45 to 2.52 Å and 5 Si at 2.45 to 2.52 Å, and lies 1.3 Å off the site.", "Not every starting structure settled in the search for a distortion that traps a hole at a charge of 0, so a lower state at a charge of +1 may have been missed.", "These further numbers aren't settled. A state at a charge of −1 isn't counted, since a carrier might trap itself more deeply. If it is counted, then by r²SCAN's own states, at 0, −1, −2, −3 and −4, (−1/−2) lies 0.13 eV inside the valence band. A carrier in a wide orbital is counted from its band edge there, and moves with it from r²SCAN to HSE06. The energy of so spread an electron depends on the cell. At its one k-point, the perfect crystal's lowest empty level lies 0.26 eV above the conduction-band bottom.", "The remaining notes are on the crystal's structure and ground state.", "The crystal lies 21 meV per atom above another structure of this formula, one from the Materials Project in space group I4/mmm."]}, "run_times": {"this_property": ["Our DFT code, r²SCAN single point (9 atoms, 108 k-points): 5 s on 4 vCPUs (AMD EPYC).", "Our DFT code, HSE06 single point with band energies (9 atoms, 180 k-points, bands at 2 k-points): 39 s on 16 vCPUs (AMD EPYC).", "Our DFT code, r²SCAN single point with band energies (9 atoms, 245 k-points, bands at 4 k-points): 5 s on 4 vCPUs (AMD EPYC).", "Our DFT code, r²SCAN DFPT Γ-point phonons, permittivity and Born charges with their ground state (9 atoms, 486 k-points, 486-point k-mesh for the density and further k-points of its own for the field's response): 30 s on 16 vCPUs (AMD EPYC).", "pydefect, finite-size charge corrections, 28 runs: 2 to 3 s each on 4 vCPUs, summing to 59 s.", "Its runs, timed or not, include those on the perfect crystal, and any on an element, but not those behind its hull of competing phases."]}}